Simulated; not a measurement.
{"formula": "C14H8Cu2N14", "space_group": "P2_1/c", "property": "electric field gradients and quadrupole couplings", "method": {"name": "r²SCAN+rVV10", "program": "dft", "known_error": "In our tests on 74 crystals, none a known magnet or with a U, 83 quadrupole couplings lay typically 10% from the measured ones, but small ones can be far off, and in four salts with nearly degenerate d orbitals Fe's Mössbauer splittings were mostly 1.6 to 3 times too large."}, "notes": ["The gradients are for atoms at rest. Vzz is the tensor's principal value of largest size. A coupling is the size of eQVzz/h, for the isotope's tabulated quadrupole moment Q (Stone, IAEA, INDC(NDS)-0833, 2021). A site's number counts its element's sites in the structure's order.", "The gradients are those of the magnetic state, whose order, uneven filling of the orbitals or slight distortion can give a site a gradient or an asymmetry that the structure's symmetry forbids. Where it makes a site's atoms differ, the largest is given. An NQR line leaves out the hyperfine field of that order, which would split it.", "Our tests had no ²H, and no ¹⁴N in a molecule. Where water or a CH₃, NH₃ or NH₄ group turns, a measured coupling is an average, and can be far smaller.", "The remaining notes are on the crystal's structure and ground state.", "Without a U, the gap in r²SCAN+rVV10 of a compound with moments on an open d shell can be several times too narrow.", "r²SCAN+rVV10 can choose the wrong magnetic order, or give one to a crystal that really has none."], "caution": "Some of these results are doubtful; see the notes after them.", "values": {"sites": {"Cu": {"Vzz_1e21_V_per_m2": -16.7, "asymmetry": 0.76, "Vzz_axis": "towards a neighbouring N", "isotope": "63Cu", "quadrupole_coupling_size_MHz": 89.0, "highest_NQR_line_MHz": 48.6}, "C1": {"Vzz_1e21_V_per_m2": 2.77, "asymmetry": 0.86}, "C2": {"Vzz_1e21_V_per_m2": 2.81, "asymmetry": 0.96}, "C3": {"Vzz_1e21_V_per_m2": 1.26, "asymmetry": 0.56}, "C4": {"Vzz_1e21_V_per_m2": -2.65, "asymmetry": 0.06}, "C5": {"Vzz_1e21_V_per_m2": -2.54, "asymmetry": 0.11}, "C6": {"Vzz_1e21_V_per_m2": -2.59, "asymmetry": 0.13}, "C7": {"Vzz_1e21_V_per_m2": -2.66, "asymmetry": 0.24}, "N1": {"Vzz_1e21_V_per_m2": -6.29, "asymmetry": 0.35, "isotope": "14N", "quadrupole_coupling_size_MHz": 3.11, "highest_NQR_line_MHz": 2.6}, "N2": {"Vzz_1e21_V_per_m2": -1.85, "asymmetry": 0.94, "isotope": "14N", "quadrupole_coupling_size_MHz": 0.912, "highest_NQR_line_MHz": 0.898}, "N3": {"Vzz_1e21_V_per_m2": 2.0, "asymmetry": 0.72, "isotope": "14N", "quadrupole_coupling_size_MHz": 0.988, "highest_NQR_line_MHz": 0.919}, "N4": {"Vzz_1e21_V_per_m2": -2.84, "asymmetry": 0.73, "isotope": "14N", "quadrupole_coupling_size_MHz": 1.4, "highest_NQR_line_MHz": 1.31}, "N5": {"Vzz_1e21_V_per_m2": 8.09, "asymmetry": 0.33, "isotope": "14N", "quadrupole_coupling_size_MHz": 4.0, "highest_NQR_line_MHz": 3.33}, "N6": {"Vzz_1e21_V_per_m2": 1.9, "asymmetry": 0.63, "isotope": "14N", "quadrupole_coupling_size_MHz": 0.938, "highest_NQR_line_MHz": 0.852}, "N7": {"Vzz_1e21_V_per_m2": 7.95, "asymmetry": 0.34, "isotope": "14N", "quadrupole_coupling_size_MHz": 3.93, "highest_NQR_line_MHz": 3.28}, "H1": {"Vzz_1e21_V_per_m2": 2.78, "asymmetry": 0.03, "isotope": "2H", "quadrupole_coupling_size_MHz": 0.192, "highest_NQR_line_MHz": 0.145}, "H2": {"Vzz_1e21_V_per_m2": 2.77, "asymmetry": 0.05, "isotope": "2H", "quadrupole_coupling_size_MHz": 0.191, "highest_NQR_line_MHz": 0.146}, "H3": {"Vzz_1e21_V_per_m2": 2.76, "asymmetry": 0.08, "isotope": "2H", "quadrupole_coupling_size_MHz": 0.191, "highest_NQR_line_MHz": 0.147}, "H4": {"Vzz_1e21_V_per_m2": 2.73, "asymmetry": 0.04, "isotope": "2H", "quadrupole_coupling_size_MHz": 0.189, "highest_NQR_line_MHz": 0.143}}}, "structure": {"cell": {"a": 6.787, "b": 9.609, "c": 16.229, "beta": 117.5}, "sites": [["Cu", "4e", 0.161, 0.1572, 0.353], ["C", "4e", 0.074, 0.63, 0.0344], ["C", "4e", 0.1365, 0.5631, 0.9739], ["C", "4e", 0.1475, 0.7252, 0.5666], ["C", "4e", 0.2804, 0.6099, 0.3248], ["C", "4e", 0.3072, 0.1896, 0.7236], ["C", "4e", 0.478, 0.5795, 0.8346], ["C", "4e", 0.4641, 0.1683, 0.0281], ["N", "4e", 0.0627, 0.063, 0.4402], ["N", "4e", 0.1404, 0.6249, 0.2489], ["N", "4e", 0.2352, 0.2273, 0.7726], ["N", "4e", 0.3398, 0.5167, 0.8422], ["N", "4e", 0.359, 0.154, 0.66], ["N", "4e", 0.3683, 0.2384, 0.9631], ["N", "4e", 0.4378, 0.5803, 0.4057], ["H", "4e", -0.0274, 0.152, 0.9828], ["H", "4e", 0.156, 0.7062, 0.6344], ["H", "4e", 0.2477, 0.6122, 0.9519], ["H", "4e", 0.3094, 0.7048, 0.5705]], "relaxed_in": "r²SCAN+rVV10", "starting_structure": "a measured one from the Crystallography Open Database"}, "ground_state": {"method": "r²SCAN+rVV10", "program": "dft", "energy_above_hull_meV_per_atom": 336, "magnetic_order": "antiferromagnetic"}, "notes_on_the_results": {"notes": ["By Löwdin's projections, Cu's d orbitals hold 9.25 electrons, and dxy + dx²−y² − (dxz + dyz)/2 − dz² is −0.59, with z along the axis of Vzz. These counts move charge from anions to cations, so they compare only between sites with like neighbours, and to about 0.03 electron. A positive imbalance makes Vzz more positive, but uneven p orbitals, which aren't counted, often outweigh it.", "Where the asymmetry is near 1, Vzz's sign and axis say little.", "The remaining notes are on the crystal's structure and ground state.", "The crystal's relaxation moved far from the starting structure.", "Its cell's a ends 8% shorter than in the measured structure from which it began, which is beyond the usual error."]}, "run_times": {"this_property": ["r²SCAN+rVV10 single point with electric field gradients (76 atoms, 40 k-points, spin-polarised): 5.3 min on 16 vCPUs (Intel Xeon).", "r²SCAN+rVV10 single point (76 atoms, 40 k-points, spin-polarised): 5.3 min on 16 vCPUs (Intel Xeon).", "Together these used 2.8 vCPU-hours."]}}